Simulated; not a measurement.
{"formula": "La3AlO6", "space_group": "Cmc2_1", "property": "piezoelectric response", "method": {"name": "r²SCAN, from the Berry phases and stresses of strained cells, the Born charges and the vibrations at Γ, at 0 K", "program": "dft", "known_error": "In our tests of r²SCAN on three crystals like wurtzite, d₃₃ was 2 to 20% from the measured one, and a soft crystal's coefficients, or those whose electrons' and atoms' parts largely cancel, can be much further off."}, "notes": ["The coefficients are the independent ones of one domain, in Voigt's notation, with x along a and y in the plane of a and b. e is for a held strain, and d for a free crystal.", "The remaining notes are on the crystal's structure and ground state.", "The gap in r²SCAN is typically 20 to 30% too narrow, by our tests."], "structure": {"cell": {"a": 9.367, "b": 11.782, "c": 5.637}, "sites": [["La", "4a", 0, 0.1062, 0], ["La", "8b", 0.1929, 0.3924, 0.0357], ["Al", "4a", 0, 0.307, 0.5763], ["O", "4a", 0, 0.2875, 0.2642], ["O", "4a", 0, 0.4487, 0.6876], ["O", "8b", 0.147, 0.2418, 0.726], ["O", "8b", 0.159, 0.0107, 0.2715]], "relaxed_in": "r²SCAN", "starting_structure": "a calculated one from the Materials Project"}, "values": {"largest_longitudinal_e_C_per_m2": 0.21, "largest_longitudinal_d_pC_per_N": 1.5, "largest_shear_d_pC_per_N": 4.1, "size_of_hydrostatic_d_pC_per_N": 2.9, "largest_longitudinal_g_mV_m_per_N": 9.5, "largest_thickness_coupling_k2_percent": 0.1, "largest_shear_thickness_coupling_k2_percent": 0.5, "largest_clamped_film_e31f_C_per_m2": 0.47, "largest_harvesting_figure_GPa": 1.6, "e_C_per_m2": {"e15": 0.19, "e24": 0.04, "e31": -0.31, "e32": -0.53, "e33": -0.13}, "d_pC_per_N": {"d15": 4.1, "d24": 0.7, "d31": -0.9, "d32": -2.9, "d33": 1.0}, "elastic_constants_GPa": {"C11": 195, "C12": 73.5, "C13": 92.0, "C22": 189, "C23": 93.7, "C33": 234, "C44": 51.4, "C55": 45.0, "C66": 35.0}}, "ground_state": {"method": "r²SCAN", "program": "dft", "energy_above_hull_meV_per_atom": 23, "magnetic_order": "none"}, "notes_on_the_results": {"notes": ["The longitudinal e is largest in size along (x, y, z) = (0.00, 0.73, 0.69), at −0.21 C/m². Of that, 0.00 comes from the electrons with the atoms held, and −0.21 from the atoms' shifts, to which the vibration at 161 cm⁻¹ (80% O and 13% La, by kinetic energy) gives −0.23.", "A plate's most nearly longitudinal thickness vibration has a coupling k² of up to 0.1%, with the plate's normal along (x, y, z) = (0.00, 0.77, 0.64). Along it, the static permittivity with the cell held is 16.5, and the stiffness against stretching is 200 GPa. A shear thickness vibration's k² is up to 0.5%, with the normal along a. Its motion is along (x, y, z) = (0.00, 0.00, 1.00), with an e of 0.19 C/m² in size and a stiffness at zero field of 45.0 GPa. The static permittivity along that normal is 18.8.", "In a film that its substrate holds in the plane, the transverse coefficient e₃₁,f, which is the charge on its faces for a stretch in the plane, is up to 0.47 C/m² in size, with the film's normal along c. With that normal, e₃₁,f is −0.47 C/m² for a stretch along (x, y, z) = (0.00, 1.00, 0.00), against −0.25 for one across that. Of the −0.47, −0.20 comes from the electrons with the atoms held, and −0.27 from the atoms' shifts, to which the vibration at 161 cm⁻¹ (80% O and 13% La, by kinetic energy) gives −0.64. The harvesting figure e₃₁,f²/ε is up to 1.6 GPa, with the normal along c, where the film's relative permittivity is 16.1.", "In size, the largest longitudinal d is 1.5 pC/N, along (x, y, z) = (0.72, 0.00, 0.69). The largest voltage coefficient g of a plate with electrodes on its faces, which is d over the free crystal's permittivity, both along its normal, is 9.5 mV m/N, along (x, y, z) = (0.69, 0.00, 0.73). The largest shear coefficient of any cut is 4.1 pC/N in size, with the field along a, and the shear in a plane that contains the field. The hydrostatic coefficient, which is the polarisation that an equal pressure on all sides gives, is 2.9 pC/N in size. For a field along the polar axis, in whichever sense gives the larger result, the least of the three principal strain coefficients is −1.0 pC/N."]}, "run_times": {"this_property": ["r²SCAN DFPT Γ-point phonons, permittivity and Born charges with their ground state (20 atoms, 32 k-points, further k-points of its own for the field's response): 48 s on 16 vCPUs (AMD EPYC).", "r²SCAN single point with Berry-phase polarisation, 7 runs (20 atoms, 80 k-points): 64 to 84 s each on 4 vCPUs (AMD EPYC), summing to 9.2 min.", "Together these used 50 vCPU-minutes."]}}